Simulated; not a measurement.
{"formula": "Hf4MnCo3", "space_group": "Pmmm", "property": "magnetic ground state among collinear orders", "method": {"name": "r²SCAN", "program": "dft", "known_error": "On metals of V to Ni other than oxides and halides in our tests, it told rightly whether a magnet has a net moment or is an antiferromagnet in 82 of 96, made strong magnets' net moments 14% too large on average, and gave moments to 13 of 22 that have no magnetic order. Its competing phases and elements may have used any of our builds. Put on one zero, their energies agreed within 0.13 meV per atom in nine of ten, but about one magnetic run in fifty ended in another state."}, "notes": ["The moments are spins alone, and a site's is that within a sphere whose radius is about 0.4 of its atom's shortest bond.", "A label such as Hf1 counts that element's sites, in the structure's order.", "The values with spin–orbit coupling rest on a further run, with no atom moved and the spins started along c. All the others leave it out.", "The polarisation is averaged over about 0.1 eV.", "Moments that are too large can reverse the polarisation's sign, as they do in iron.", "r²SCAN puts the magnetic metals Cr, Fe and Co too low in energy beside many of their compounds, so one that has been made can seem unstable, most of all where that element is among its competing phases.", "In our tests r²SCAN made most magnetic metals' net moments too large, a few by over half. A weak moment can be several times too large, and even a large one may not be real."], "caution": "Some of these results are doubtful; see the notes after them.", "structure": {"cell": {"a": 3.157, "b": 4.472, "c": 8.922}, "sites": [["Hf", "1a", 0, 0, 0], ["Hf", "1c", 0, 0, 0.5], ["Hf", "2r", 0, 0.5, 0.2451], ["Mn", "1f", 0.5, 0.5, 0], ["Co", "1h", 0.5, 0.5, 0.5], ["Co", "2s", 0.5, 0, 0.2502]], "relaxed_in": "r²SCAN", "starting_structure": "a calculated one from the Alexandria database"}, "values": {"magnetic_order": "ferromagnetic", "kind_of_order_is_decided_in_this_method": true, "net_moment_μB_per_formula_unit": 2.33, "magnetisation_T": 0.22, "site_moments_μB": {"Hf1": -0.12, "Hf2": -0.22, "Hf3": -0.15, "Mn": 0.05, "Co1": 1.38, "Co2": 1.28}, "spin_polarisation_at_fermi_level_percent": 44, "with_spin_orbit": {"sizes_of_spin_moments_μB": {"Hf": 0.16, "Co": {"from": 1.27, "to": 1.38}}, "net_spin_moment_μB_per_formula_unit": 2.32}, "without_it_on_the_same_k_points": {"sizes_of_spin_moments_μB": {"Hf": 0.16, "Co": {"from": 1.27, "to": 1.38}}, "net_spin_moment_μB_per_formula_unit": 2.35}, "list_of_orders": [{"order": "parallel spins", "energy_meV_per_magnetic_atom": 0}, {"order": "spins opposed in none of the Co1–Co2 pairs at 3.16 Å and 1/4 of the Co2–Co2 pairs at 4.47 Å", "energy_meV_per_magnetic_atom": 17.3}, {"order": "spins opposed in all of the Mn–Mn pairs at 3.16 Å, none of the Co1–Co2 pairs at 3.16 Å and none of the Co2–Co2 pairs at 4.47 Å (0.5 μB on Mn)", "energy_meV_per_magnetic_atom": 69}]}, "ground_state": {"method": "r²SCAN", "program": "dft", "energy_above_hull_meV_per_atom": 38}, "notes_on_the_results": {"notes": ["By their coarse meshes of k-points, the list's energies can be several meV off.", "This is the lowest state found from 27 collinear starts. The list's distances and energies, per Co, are from rougher runs with fewer k-points, on the structure relaxed from parallel spins. With the two compared states relaxed and with the full k-points, the best other state lies 15.6 meV per Co higher. The list leaves out further states, from +71 up."]}}